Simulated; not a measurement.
{"formula": "Y2Pt5Cu2Au", "space_group": "P4/mbm", "property": "plasma frequency and Fermi velocity", "method": {"name": "r²SCAN", "program": "The DFT code and BoltzTraP2 26.3.1", "known_error": "In our tests on 28 metals, its plasma frequencies missed the measured ones by 13% in the median and were mostly too high, most of all in the magnets Fe and FeSn, at 1.7 and 2.6 times the measured."}, "notes": ["BoltzTraP2 interpolated the bands from 1060 irreducible k-points. The sums over the Fermi surface are at 300 K, without spin–orbit coupling. The plasma frequency is Drude's, unscreened. All electrons are taken to have one mean free path λ, which isn't calculated. Correlations that make electrons heavier are left out."], "structure": {"cell": {"a": 9.226, "c": 3.954}, "sites": [["Y", "4g", 0.1789, 0.6789, 0], ["Pt", "2c", 0, 0.5, 0.5], ["Pt", "8j", 0.0689, 0.208, 0.5], ["Cu", "4g", 0.3809, 0.8809, 0], ["Au", "2a", 0, 0, 0]], "relaxed_in": "r²SCAN", "starting_structure": "a calculated one from the Alexandria database"}, "values": {"plasma_frequency_eV": 3.27, "rms_fermi_velocity_1e5_m_per_s": 4.12, "resistivity_times_mean_free_path_1e-16_ohm_m2": 20.4, "lowest_plasma_frequency_eV": 3.05, "highest_plasma_frequency_eV": 3.67, "resistivity_times_mean_free_path_along_best_axis_1e-16_ohm_m2": 16.8, "resistivity_times_mean_free_path_along_worst_axis_1e-16_ohm_m2": 22.8}, "ground_state": {"method": "r²SCAN", "program": "dft", "energy_above_hull_meV_per_atom": 34, "magnetic_order": "none"}, "notes_on_the_results": {"notes": ["The plasma frequency is 3.05 eV in the ab plane and 3.67 along c, with a root mean square of 3.27. On their own k-mesh, these sums have 0.40 states per eV and atom at the Fermi level.", "The resistivity times λ is 22.8 × 10⁻¹⁶ Ω m² in the ab plane and 16.8 along c, with a harmonic mean of 20.4."]}, "run_times": {"this_property": ["r²SCAN single point with band energies, 10 runs (20 atoms, 126 k-points): from 19 s (bands at 36 k-points) to 96 s (bands at 320 k-points) on 16 vCPUs (Intel Xeon), summing to 9.0 min.", "BoltzTraP2, band interpolation and Boltzmann transport, 5 runs (20 atoms, 11 bands): from 3 s (36 irreducible k-points) to 9 s (1,060 irreducible k-points) on 4 vCPUs (AMD EPYC), summing to 24 s.", "Together these used 2.4 vCPU-hours."]}}